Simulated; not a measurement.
{"formula": "Y3Pd12Bi", "space_group": "P4/mmm", "property": "Bader charges", "method": {"name": "r²SCAN, with Bader's analysis of the density", "program": "our DFT code", "known_error": "In our tests on over 100 crystals, our DFT code's and VASP's mean charges of an element differed by 0.01 e in the median, and by about 0.3 e at most, in perchlorates, where our DFT code's match a calculation with all the electrons."}, "notes": ["Sites are numbered by element in the order of the structure's list, and are given only where an element's atoms differ by 0.05 e or more.", "A Bader charge is not an oxidation state: in a salt it's usually smaller, and in an alloy it also counts how the atoms share the space.", "Our own script averages the atoms' charges, and gives any maximum of the density on a bond between two like atoms of a non-metal or metalloid to those atoms.", "Electrons between the atoms, as in an electride, count as an atom's unless the density has a maximum there.", "The values leave out spin–orbit coupling."], "values": {"mean_charges_e": {"Y": 1.74, "Pd": -0.49, "Bi": 0.71}, "charges_of_unlike_sites_e": {"Pd1": -0.58, "Pd2": -0.24, "Pd3": -0.57, "Pd4": -0.59, "Pd5": -0.4}, "mean_basin_volumes_Å3": {"Y": 13.2, "Pd": 18.0, "Bi": 18.5}}, "structure": {"cell": {"a": 4.099, "c": 16.347}, "sites": [["Y", "1a", 0, 0, 0], ["Y", "2g", 0, 0, 0.2478], ["Pd", "1c", 0.5, 0.5, 0], ["Pd", "1d", 0.5, 0.5, 0.5], ["Pd", "2h", 0.5, 0.5, 0.253], ["Pd", "4i", 0, 0.5, 0.1252], ["Pd", "4i", 0, 0.5, 0.3761], ["Bi", "1b", 0, 0, 0.5]], "relaxed_in": "r²SCAN", "starting_structure": "a calculated one from the Alexandria database"}, "ground_state": {"method": "r²SCAN", "program": "our DFT code", "energy_above_hull_meV_per_atom": 1, "magnetic_order": "none"}, "run_times": {"this_property": ["Our DFT code, r²SCAN single point with Bader charges (16 atoms, 768 k-points): 22 s on 16 vCPUs (AMD EPYC)."]}}